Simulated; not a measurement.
{"formula": "Lu(OH)2Cl", "space_group": "Pnma", "property": "electronic permittivity and Born charges", "method": {"name": "HSE06 perturbation theory, with the ions held, on the structure from r²SCAN+rVV10", "program": "dft", "known_error": "In our tests of HSE06 on 19 crystals without moments, the electronic permittivity was typically 2% from the measured one, and at worst 35% too low, but no tested crystal was molecular or hydrogen-bonded."}, "notes": ["The indices and the reflectance, at normal incidence, hold well below the gap and above the vibrations, and the polarisability is by Clausius and Mossotti's relation. A single permittivity is a mean over directions, and the single index and the reflectance follow from the mean electronic permittivity. The principal indices are listed lowest first, and the birefringence is their spread.", "Tensors have x along a and y in the plane of a and b, and a Born tensor is that of the atom at its site's listed position, with a row for each direction of the field. An element's sites are numbered in the structure's order.", "The structure's stability wasn't tested in HSE06.", "The remaining notes are on the crystal's structure and ground state.", "The gap in r²SCAN+rVV10 is typically 20 to 30% too narrow, by our tests."], "structure": {"cell": {"a": 12.556, "b": 3.493, "c": 6.138}, "sites": [["Lu", "4c", 0.0537, 0.25, 0.2498], ["O", "4c", 0.0468, 0.25, 0.6306], ["O", "4c", 0.4197, 0.25, 0.5002], ["H", "4c", 0.1181, 0.25, 0.6919], ["H", "4c", 0.3465, 0.25, 0.4508], ["Cl", "4c", 0.2875, 0.25, 0.8877]], "relaxed_in": "r²SCAN+rVV10", "starting_structure": "a measured one from the Crystallography Open Database"}, "values": {"electronic_permittivity": 3.26, "refractive_index": 1.81, "principal_refractive_indices": [1.77, 1.819, 1.827], "birefringence": 0.056, "reflectance_below_the_gap": 0.082, "electronic_polarisability_Å3_per_formula_unit": 6.9, "electronic_permittivity_tensor": [[3.31, 0, 0], [0, 3.34, 0], [0, 0, 3.13]], "born_charges_e": [{"site": "Lu", "mean": 3.65, "tensor": [[3.41, 0, 0.13], [0, 3.95, 0], [0.03, 0, 3.6]]}, {"site": "O1", "mean": -1.72, "tensor": [[-1.58, 0, 0.24], [0, -1.85, 0], [0.32, 0, -1.72]]}, {"site": "O2", "mean": -1.72, "tensor": [[-1.61, 0, 0.25], [0, -1.67, 0], [0.2, 0, -1.86]]}, {"site": "H1", "mean": 0.52, "tensor": [[0.68, 0, 0.15], [0, 0.38, 0], [0.07, 0, 0.49]]}, {"site": "H2", "mean": 0.51, "tensor": [[0.61, 0, 0.06], [0, 0.55, 0], [0.1, 0, 0.37]]}, {"site": "Cl", "mean": -1.25, "tensor": [[-1.51, 0, 0.2], [0, -1.35, 0], [0.2, 0, -0.87]]}]}, "ground_state": {"method": "r²SCAN+rVV10", "program": "dft", "energy_above_hull_meV_per_atom": 0, "magnetic_order": "none"}, "notes_on_the_results": {"notes": ["Light that passes straight through the layers has indices of 1.770 and 1.827, which differ by 0.056."]}, "run_times": {"this_property": ["HSE06 single point (24 atoms, 12 k-points): 23 s on 16 vCPUs (Intel Xeon).", "HSE06 DFPT permittivity and Born charges with their ground state (24 atoms, 12 k-points, further k-points of its own for the field's response): 92 s on 16 vCPUs (Intel Xeon).", "Together these used 31 vCPU-minutes."]}}